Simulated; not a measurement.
{"material": "Fm-3m NiSi₂(111) on R-3m PdCoO₂(0001)", "family": "joints between two conductors", "design": {"substrate": "PdCoO2", "film": "NiSi2", "fit": 1}, "method": "One abrupt interface between two stoichiometric slabs in vacuum, at 0 K, with the film strained to the substrate. Indices are on the axes of each space group's standard setting. Each crystal was relaxed beforehand in r²SCAN+rVV10 in VASP. The learned potential PET-MAD ranked its faces and endings, and with D3 chose the arrangement, and but for magnetic metals and some other magnets set the film's thinning and inner displacements and each slab's far face, which DFT holds as they are. r²SCAN+rVV10 in our DFT code (PAW, 480 eV, dipole correction) relaxed up to 6 Å on each side of the interface, and the same atoms of each slab alone, for up to three pairs of endings. The values are those of the pair with the highest work of separation less the cost of its two cuts, which is the potential's less what the bare slabs gain in DFT.", "check_against_measurements": {"summary": "The works were compared with published values for 30 pairs. The 6 pairs of solid elements, whose values rest on estimated surface energies, were 0.27 J/m² off (root mean square), but the 24 of a metal on a carbide, nitride or boride, mostly measured as liquid drops and then raised by 28% (the median by which the solid metals' calculated surface energies exceed their liquids' measured surface tensions), were 1.3 J/m² too high on average, and their differences hardly beat predicting none (1.15 against 1.26 J/m²). The work functions of 41 faces, nearly all of elements, were 0.31 eV off, and 0.11 eV too low on average. Works between other compounds, and the distance, are unchecked. About a fifth of the library was added after this comparison: most of its magnets, ordered alloys and semimetals, every crystal of over 24 atoms, and those with Pr, Nd or a noble gas.", "properties": {"work of separation": {"bar": "missed, with an error in a change of 1.18 J/m², against a bar of 0.45 and 1.44 for predicting no change", "least_change_taken_as_resolved": "1.45 J/m²"}, "contact potential": {"bar": "missed, with an error in a change of 0.41 eV, against a bar of 0.30 and 0.82 for predicting no change", "least_change_taken_as_resolved": "0.45 eV"}}}, "warnings": ["Nothing tests how far the two crystals would react in time, or whether this interface could be grown. Other faces, endings or oxygen contents can give very different values."], "substrate": {"formula": "PdCoO2", "space_group": "R-3m", "lattice_lengths_A": [2.817, 2.817, 17.74], "face": "(0001)", "cells_in_the_ending": 1, "outer_planes_before_relaxing": "Pd, O at 2.0 Å, Co at 3.0 Å", "on_the_relaxed_bare_face": "each element's outermost atom lies at a depth of 0.0 Å for Pd, 2.0 Å for O and 3.0 Å for Co", "bare_work_function_eV": 4.52}, "film": {"formula": "NiSi2", "space_group": "Fm-3m", "lattice_lengths_A": [5.375, 5.375, 5.375], "face": "(111)", "cells_in_the_ending": 1, "outer_planes_before_relaxing": "Si, Ni at 0.8 Å, Si at 1.6 Å", "on_the_relaxed_bare_face": "each element's outermost atom lies at a depth of 0.0 Å for Si and 0.7 Å for Ni", "note": "The lattice lengths are the unstrained crystal's, and the bare levels the strained film's.", "bare_work_function_eV": 4.54}, "fit": "4 cells of NiSi₂(111) on 7 of PdCoO₂(0001), with [01-1] along [41-50], in 48.1 Å² and 104 atoms; the film is strained by −1.9% and −1.9% in the plane and +1.6% along its normal", "values": {"work_of_separation_J_per_m2": 4.84, "shortest_distance_across_A": 2.19, "contact_potential_eV": 0.01}, "standard_errors": {}, "definitions": {"work_of_separation_J_per_m2": "The energy to part the interface into two relaxed slabs, with the film still strained.", "shortest_distance_across_A": "The shortest distance between an atom of the substrate and one of the film.", "contact_potential_eV": "The film's work function less the substrate's, on the bare faces that join."}, "search": ["the learned potential PET-MAD, with D3's dispersion, relaxed 32 placings of 2 pairs of endings, and has a work of separation of 4.98 J/m² for this one", "PdCoO₂ ends, before relaxing and in one cell of its face, in Pd, O at 2.0 Å, Co at 3.0 Å", "NiSi₂ ends, before relaxing and in one cell of its face, in Si, Ni at 0.8 Å, Si at 1.6 Å"], "other_endings": [], "bonding": "shortest distance across 2.19 Å (Si–Pd, the film's atom first); contacts within 1.17 times their covalent radii and 0.7 Å of both atoms' shortest: Si–Pd 24.9 per nm² at 2.19–2.63 Å, Ni–Pd 8.3 per nm² at 2.61–2.87 Å", "structure": {"cell_A": [[-1.409, 7.319, 0.0], [-5.634, -4.879, 0.0], [0.0, 0.0, 35.84]], "symbols": "O Co O Pd O Co O Pd O Co O Pd O Co O Pd O Co O Pd O Co O Pd O Co O Pd O Co O Pd O Co O Pd O Co O Pd O Co O Pd O Co O Pd O Co O Pd O Co O Pd Si Ni Si Si Ni Si Si Ni Si Si Ni Si Si Ni Si Si Ni Si Si Ni Si Si Ni Si Si Ni Si Si Ni Si Si Ni Si Si Ni Si Si Ni Si Si Ni Si Si Ni Si Si Ni Si", "substrate_atoms": 56, "positions_from_the_learned_potential_A": [[-2.82, -1.62, 6.66], [-4.23, -0.81, 7.53], [-5.63, 0.01, 8.51], [-5.63, 0.0, 10.48], [-5.63, -0.0, 12.48], [-2.82, -1.62, 13.44], [-4.23, -0.81, 14.44], [-4.23, -0.81, 16.65], [-4.22, 0.82, 6.66], [-5.63, 1.63, 7.53], [-5.63, -4.87, 8.51], [-5.63, -4.88, 10.48], [-5.63, -4.88, 12.47], [-4.23, 0.81, 13.44], [-5.64, 1.62, 14.39], [-5.54, 1.66, 16.55], [-1.41, 0.82, 6.66], [-2.82, 1.63, 7.53], [-4.22, 2.45, 8.51], [-4.22, 2.44, 10.48], [-4.23, 2.42, 12.46], [-1.4, 0.81, 13.42], [-2.81, 1.64, 14.33], [-2.69, 1.63, 16.4], [-2.82, 3.26, 6.66], [-4.23, 4.07, 7.53], [-4.22, -2.43, 8.51], [-4.22, -2.44, 10.48], [-4.22, -2.44, 12.48], [-2.82, 3.25, 13.38], [-4.22, 4.05, 14.33], [-4.29, 3.95, 16.4], [-5.63, 3.26, 6.66], [-5.63, -3.25, 7.53], [-1.41, 2.45, 8.51], [-1.41, 2.44, 10.48], [-1.39, 2.44, 12.46], [-5.64, 3.25, 13.42], [-5.62, -3.25, 14.39], [-5.72, -3.19, 16.55], [-5.63, -1.62, 6.66], [-1.41, 4.07, 7.53], [-2.82, 4.89, 8.51], [-2.81, 4.88, 10.48], [-2.82, 4.89, 12.46], [-5.63, -1.63, 13.44], [-1.43, 4.07, 14.33], [-1.48, 4.18, 16.4], [-1.41, 5.7, 6.66], [-1.41, -0.81, 7.53], [-2.82, 0.01, 8.51], [-2.81, 0.0, 10.48], [-2.82, 0.0, 12.48], [-1.41, 5.7, 13.42], [-1.42, -0.81, 14.39], [-1.43, -0.91, 16.55], [-5.64, 0.8, 29.18], [-4.23, -0.82, 28.39], [-3.52, 1.21, 27.64], [-4.23, -0.82, 26.1], [-3.52, 1.21, 25.27], [-5.64, 0.8, 24.48], [-3.52, 1.21, 22.95], [-5.65, 0.82, 22.17], [-4.23, -0.82, 21.44], [-5.65, 0.83, 19.84], [-4.23, -0.82, 19.25], [-3.69, 1.12, 18.27], [-2.12, -0.42, 29.18], [-2.11, 5.28, 28.39], [-1.41, 7.31, 27.64], [-2.11, 5.28, 26.1], [-1.41, 7.31, 25.27], [-2.11, -0.42, 24.48], [-1.41, 7.31, 22.97], [-2.1, -0.42, 22.17], [-2.11, 5.27, 21.31], [-2.08, -0.41, 19.84], [-2.08, 5.27, 19.01], [-1.41, 7.31, 18.17], [-4.93, -2.86, 29.18], [-4.93, 2.84, 28.39], [-4.23, 4.87, 27.64], [-4.93, 2.84, 26.1], [-4.23, 4.87, 25.27], [-4.93, -2.86, 24.48], [-4.22, 4.87, 22.95], [-4.94, -2.87, 22.17], [-4.93, 2.84, 21.31], [-4.95, -2.88, 19.84], [-4.94, 2.87, 19.01], [-2.81, -2.25, 18.27], [-2.82, 3.24, 29.18], [-1.41, 1.62, 28.39], [-0.71, 3.65, 27.64], [-1.41, 1.62, 26.1], [-0.71, 3.65, 25.27], [-2.82, 3.24, 24.48], [-0.71, 3.65, 22.95], [-2.82, 3.24, 22.14], [-1.42, 1.62, 21.31], [-2.82, 3.25, 19.75], [-1.44, 1.6, 19.01], [-6.17, -1.33, 18.26]], "relaxed_positions_A": [[-2.82, -1.62, 6.66], [-4.23, -0.81, 7.53], [-5.63, 0.01, 8.51], [-5.63, 0.0, 10.48], [-5.63, -0.0, 12.47], [-2.82, -1.62, 13.43], [-4.22, -0.81, 14.45], [-4.23, -0.81, 16.67], [-4.22, 0.82, 6.66], [-5.63, 1.63, 7.53], [-5.63, -4.87, 8.51], [-5.63, -4.88, 10.48], [-5.63, -4.88, 12.47], [-4.23, 0.81, 13.44], [-5.64, 1.62, 14.4], [-5.55, 1.65, 16.61], [-1.41, 0.82, 6.66], [-2.82, 1.63, 7.53], [-4.22, 2.45, 8.51], [-4.22, 2.44, 10.48], [-4.23, 2.42, 12.46], [-1.4, 0.81, 13.42], [-2.8, 1.64, 14.34], [-2.69, 1.63, 16.42], [-2.82, 3.26, 6.66], [-4.23, 4.07, 7.53], [-4.22, -2.43, 8.51], [-4.22, -2.44, 10.48], [-4.22, -2.43, 12.47], [-2.81, 3.25, 13.38], [-4.22, 4.05, 14.34], [-4.29, 3.97, 16.41], [-5.63, 3.26, 6.66], [-5.63, -3.25, 7.53], [-1.41, 2.45, 8.51], [-1.41, 2.44, 10.48], [-1.39, 2.44, 12.46], [-5.64, 3.25, 13.42], [-5.63, -3.25, 14.4], [-5.7, -3.2, 16.61], [-5.63, -1.62, 6.66], [-1.41, 4.07, 7.53], [-2.82, 4.89, 8.51], [-2.81, 4.88, 10.48], [-2.82, 4.9, 12.46], [-5.62, -1.63, 13.44], [-1.42, 4.07, 14.34], [-1.47, 4.17, 16.42], [-1.41, 5.7, 6.66], [-1.41, -0.81, 7.53], [-2.82, 0.01, 8.51], [-2.81, 0.0, 10.48], [-2.82, -0.0, 12.47], [-1.41, 5.7, 13.42], [-1.41, -0.81, 14.4], [-1.43, -0.89, 16.61], [-5.63, 0.81, 29.3], [-4.22, -0.81, 28.51], [-3.52, 1.22, 27.75], [-4.22, -0.81, 26.22], [-3.52, 1.22, 25.39], [-5.63, 0.81, 24.6], [-3.52, 1.22, 23.06], [-5.64, 0.82, 22.28], [-4.23, -0.82, 21.5], [-5.64, 0.83, 19.93], [-4.23, -0.82, 19.28], [-3.7, 1.15, 18.3], [-2.11, -0.41, 29.3], [-2.11, 5.28, 28.51], [-1.41, 7.32, 27.75], [-2.11, 5.28, 26.22], [-1.41, 7.32, 25.39], [-2.11, -0.41, 24.6], [-1.41, 7.31, 23.08], [-2.1, -0.42, 22.28], [-2.1, 5.27, 21.4], [-2.09, -0.42, 19.92], [-2.07, 5.26, 19.12], [-1.41, 7.31, 18.24], [-4.93, -2.85, 29.3], [-4.93, 2.85, 28.51], [-4.22, 4.88, 27.75], [-4.93, 2.84, 26.22], [-4.22, 4.88, 25.39], [-4.93, -2.85, 24.6], [-4.22, 4.87, 23.06], [-4.94, -2.86, 22.28], [-4.93, 2.85, 21.4], [-4.95, -2.87, 19.93], [-4.94, 2.88, 19.12], [-2.79, -2.27, 18.31], [-2.82, 3.25, 29.3], [-1.41, 1.63, 28.51], [-0.7, 3.66, 27.75], [-1.41, 1.62, 26.22], [-0.7, 3.66, 25.39], [-2.82, 3.25, 24.6], [-0.71, 3.65, 23.06], [-2.82, 3.25, 22.25], [-1.42, 1.62, 21.4], [-2.82, 3.25, 19.85], [-1.44, 1.59, 19.12], [-6.2, -1.35, 18.3]], "largest_force_eV_per_A": 0.015}, "run_times": ["structure search with the learned potential PET-MAD and D3 (104 atoms): 184 s on 16 vCPUs (Intel Xeon).", "r²SCAN+rVV10 relaxation of a slab in our DFT code, 3 runs (48 to 104 atoms): 130 to 594 s each on 16 vCPUs (Intel Xeon).", "r²SCAN+rVV10 single point of a slab in our DFT code, 3 runs (48 to 104 atoms): 59 to 499 s each on 16 vCPUs (Intel Xeon)."]}